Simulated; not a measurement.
{"formula": "C9H10N4O3", "space_group": "P-1", "property": "orbital make-up of the electronic states", "method": {"name": "r²SCAN+rVV10, with Löwdin's projections of the states", "program": "our DFT code", "known_error": "In our tests on 61 crystals, our DFT code and VASP agreed within 0.05 eV on a centre and 1 point on a share nine times in ten, but another choice of orbitals often changes a share by 10 to 60% of itself, and typically moves a centre by 0.1 eV, or by 0.3 for an early metal's d and 0.7 for a metal's p."}, "notes": ["Our DFT code projects the states on free atoms' orbitals, made orthogonal by Löwdin's method, and our own script averages over energy, so counts and shares are approximate.", "A shell's centre is the mean energy of the middle 80% of its filled states, over all its element's atoms, and its marks are the means around their 10% and 90% points. Its count includes its share of the bonds, so a formally empty shell has one too.", "What a shell has below the lowest energy that is counted, as in the 2s bands of N, O and F, is left out, so its count can be short.", "Energies are from the valence-band top, and states are counted down to −12 eV. A shell may have gaps between its marks, so its centre is a mean and needn't be a level. Weight in a distant band can pull a mark far out, and the centre too.", "The shares of the highest filled and the lowest empty state are means over any states that are degenerate with them. Those within 0.3 eV can differ, since a flatter band nearby can outweigh that state.", "The rest of the states lies in shells that aren't named, such as most elements' outer s, or in no orbital, as between the atoms.", "The remaining notes are on the crystal's structure and ground state.", "In a crystal of molecules, the gap in r²SCAN+rVV10 was typically 35 to 45% narrower than by G₀W₀ in our tests."], "structure": {"cell": {"a": 4.146, "b": 11.325, "c": 11.778, "alpha": 116.55, "beta": 91.97, "gamma": 95.44}, "sites": [["C", "2i", 0.0038, 0.1602, 0.0636], ["C", "2i", 0.1027, 0.3183, 0.9772], ["C", "2i", 0.1953, 0.1928, 0.9788], ["C", "2i", 0.1957, 0.8005, 0.3951], ["C", "2i", 0.2497, 0.4655, 0.3563], ["C", "2i", 0.2796, 0.6721, 0.3499], ["C", "2i", 0.3154, 0.8706, 0.3313], ["C", "2i", 0.401, 0.0697, 0.3115], ["C", "2i", 0.4423, 0.3037, 0.8007], ["H", "2i", 0.0481, 0.8439, 0.4739], ["H", "2i", 0.1303, 0.4096, 0.2604], ["H", "2i", 0.1731, 0.1089, 0.8837], ["H", "2i", 0.1515, 0.4266, 0.419], ["H", "2i", 0.1886, 0.4544, 0.9129], ["H", "2i", 0.3215, 0.0255, 0.2106], ["H", "2i", 0.3266, 0.1686, 0.3604], ["H", "2i", 0.3359, 0.9256, 0.6772], ["H", "2i", 0.453, 0.2102, 1.0124], ["H", "2i", 0.5114, 0.4621, 0.3539], ["O", "2i", 0.0926, 0.6179, 0.9503], ["O", "2i", 0.1773, 0.601, 0.4095], ["O", "2i", 0.2467, -0.0049, 0.371], ["N", "2i", 0.1526, 0.866, 0.8698], ["N", "2i", 0.2446, 0.3623, 0.899], ["N", "2i", 0.4588, 0.6181, 0.2516], ["N", "2i", 0.4947, 0.8197, 0.2323]], "relaxed_in": "r²SCAN+rVV10", "starting_structure": "a measured one from the Crystallography Open Database"}, "values": {"filled_shells": {"C 2p": {"electrons_per_atom": 2.4, "centre_eV": -5.53, "lower_mark_eV": -8.6, "upper_mark_eV": -2.1}, "H 1s": {"electrons_per_atom": 0.6, "centre_eV": -5.45, "lower_mark_eV": -8.7, "upper_mark_eV": -2.6}, "O 2p": {"electrons_per_atom": 4.3, "centre_eV": -4.09, "lower_mark_eV": -7.7, "upper_mark_eV": -1.1}, "N 2p": {"electrons_per_atom": 3.5, "centre_eV": -3.79, "lower_mark_eV": -8.9, "upper_mark_eV": -1.0}}, "shares_within_0.3_eV_of_the_valence_band_top_percent": {"C 2p": 53, "O 2p": 25, "N 2p": 18, "H 1s": 3, "the rest": 1}, "shares_within_0.3_eV_of_the_conduction_band_bottom_percent": {"C 2p": 65, "O 2p": 16, "N 2p": 13, "H 1s": 3, "the rest": 4}, "shares_of_the_highest_filled_state_percent": {"C 2p": 55, "O 2p": 23, "N 2p": 19, "H 1s": 2, "the rest": 1}, "shares_of_the_lowest_empty_state_percent": {"C 2p": 66, "O 2p": 14, "N 2p": 13, "H 1s": 3, "the rest": 4}}, "ground_state": {"method": "r²SCAN+rVV10", "program": "our DFT code", "energy_above_hull_meV_per_atom": 249, "magnetic_order": "none"}, "run_times": {"this_property": ["Our DFT code, r²SCAN+rVV10 single point with density of states (52 atoms, 54 k-points, 504-point k-mesh for the density of states): 3.0 min on 16 vCPUs (Intel Xeon)."]}}